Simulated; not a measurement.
{"formula": "CaAg9In2", "space_group": "R-3m", "property": "vacancy", "of": {"defect": "Ca vacancy", "charge": 0}, "method": {"name": "r²SCAN supercell, relaxed in a fixed cell", "program": "dft", "known_error": "In 25 pure metals the vacancy's energy was 0.3 eV from the measured one on average and up to 1.1 eV off; no alloy or metallic compound was checked, and of magnetic compounds only two oxides, whose O vacancies were 0.3 and 0.9 eV too high."}, "notes": ["It is in a supercell of 48 atoms that repeats every 11.1 Å.", "In the compound the chemical potential of Ca is at most its element's, and wherever it is lower, the vacancy costs less by as much."], "values": {"formation_energy_with_its_atom_put_in_its_element_eV": 2.48, "the_same_with_no_atom_moved_eV": 2.6, "element_as": "fcc Ca (space group Fm-3m)", "change_of_net_moment_muB": 0.0}, "structure": {"cell": {"a": 5.571, "c": 27.127}, "sites": [["Ca", "3a", 0, 0, 0], ["Ag", "3b", 0, 0, 0.5], ["Ag", "6c", 0, 0, 0.3338], ["Ag", "18h", 0.1645, 0.8355, 0.2481], ["In", "6c", 0, 0, 0.1416]], "relaxed_in": "r²SCAN", "starting_structure": "a calculated one from the Alexandria database"}, "ground_state": {"method": "r²SCAN", "program": "dft", "energy_above_hull_meV_per_atom": 78, "magnetic_order": "none"}, "notes_on_the_results": {"notes": ["Relaxing moves the nearest atoms: 18 Ag by between 0.12 Å inwards and 0.04 Å outwards; 2 In by 0.33 Å inwards.", "A learned potential (PET-OMat) gave DFT its first guess. It finds the crystal itself ready to distort, which may be its own error, so it didn't look for other minima, and one may be lower. From the undistorted crystal, DFT reached the same energy."]}, "run_times": {"this_property": ["The learned potential PET-OMat, relaxations of a supercell with a vacancy (47 atoms, 1 defect position): 52 s on 16 vCPUs (AMD EPYC).", "r²SCAN relaxation in a fixed cell, 3 runs (16 k-points): from 11 s (48 atoms, 4 steps) to 23 s (47 atoms, 5 steps) on 16 vCPUs, summing to 47 s.", "r²SCAN single point, 6 runs: from 14 s (47 atoms, 16 k-points, spin-polarised) to 73 s (47 atoms, 196 k-points) on 16 vCPUs, summing to 2.7 min.", "r²SCAN single point, 2 runs: 6 s (12 atoms, 64 k-points) and 23 s (47 atoms, 16 k-points) on 4 vCPUs (AMD EPYC).", "Together these used 71 vCPU-minutes.", "Its runs, timed or not, include those on the perfect crystal, but not any shared ones behind its element's energy."]}}